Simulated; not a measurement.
{"formula": "Sr4BiSbO", "space_group": "I4mm", "property": "quasiparticle band gap", "method": {"name": "G₀W₀ from r²SCAN, without phonons or spin–orbit coupling, but for the values that name the coupling", "program": "dft", "known_error": "In our tests on nine simple compounds of Tl, Pb or Bi, G₀W₀ from r²SCAN was 0.3 eV too wide on average with spin–orbit coupling."}, "notes": ["For the gap with spin–orbit coupling, each band edge is moved as the coupling moves it in r²SCAN.", "The DFT code gives the quasiparticle levels, and our own scripts extrapolate them in plane waves and k-points and interpolate them onto a denser mesh of k-points.", "Coordinates of k are in the reciprocal axes of the conventional cell."], "structure": {"cell": {"a": 4.967, "c": 17.503}, "sites": [["Sr", "2a", 0, 0, 0], ["Sr", "2a", 0, 0, 0.3391], ["Sr", "4b", 0, 0.5, 0.1612], ["Bi", "2a", 0, 0, 0.8021], ["Sb", "2a", 0, 0, 0.5263], ["O", "2a", 0, 0, 0.1493]], "relaxed_in": "r²SCAN+rVV10", "starting_structure": "a calculated one, made by putting other elements into a structure from the Materials Project or the Crystallography Open Database and relaxing it with the learned potential PET-OMat"}, "values": {"band_gap_eV": 2.01, "gap_type": "indirect", "valence_top_at": "Γ", "conduction_bottom_at": "zone-boundary point k = (0, 0, 1)", "least_direct_gap_eV": 2.15, "least_direct_gap_at": "zone-boundary point k = (0, 0, 1)", "numerical_error_eV": 0.06, "quasiparticle_weight_at_valence_top": 0.77, "quasiparticle_weight_at_conduction_bottom": 0.79, "gap_between_the_same_states_in_r²SCAN_eV": 1.33, "gap_between_the_same_states_with_bare_exchange_eV": 6.1, "band_gap_with_spin_orbit_eV": 1.64, "least_direct_gap_with_spin_orbit_eV": 1.77}, "ground_state": {"method": "r²SCAN+rVV10", "program": "dft", "energy_above_hull_meV_per_atom": 0, "band_gap_eV": 1.3, "band_gap_with_spin_orbit_eV": 0.93, "magnetic_order": "none"}, "notes_on_the_results": {"notes": ["G₀W₀ starts from r²SCAN without rVV10, whose gap on this structure is 1.33 eV.", "On 72 k-points, with the screening and the empty bands cut off at 100 eV, G₀W₀'s gap is an unconverged 1.87 eV. Extrapolating the mesh, from 32 and 72 points, changes that by +0.01 eV. Extrapolating the basis, by runs with harder PAW files and cutoffs of up to 260 eV on a coarser mesh, and by a remainder that is fitted to higher cutoffs in small cells, changes it by +0.13 eV. The numerical error is about ±0.06 eV, mostly from the basis."]}, "run_times": {"this_property": ["G₀W₀@r²SCAN quasiparticle energies with their ground state, 4 runs (7 atoms): from 20 s (2×2×2 k-mesh, 528 bands, 100 eV screening cutoff) to 57 s (32 k-points, 528 bands, 100 eV screening cutoff) on 4 vCPUs (AMD EPYC), summing to 2.4 min.", "G₀W₀@r²SCAN quasiparticle energies with their ground state, 2 runs (7 atoms): 28 s (72 k-points, 528 bands, 100 eV screening cutoff) and 37 s (2×2×2 k-mesh, 2,101 bands, 260 eV screening cutoff) on 16 vCPUs (AMD EPYC).", "r²SCAN+rVV10 single point with band energies (7 atoms, 75 k-points, bands at 15 k-points): 7 s on 4 vCPUs (AMD EPYC).", "r²SCAN single point, 2 runs (7 atoms): 8 s (75 k-points) and 18 s (243 k-points) on 4 vCPUs (AMD EPYC).", "r²SCAN single point with band energies, 4 runs (7 atoms, 75 k-points): from 7 s (bands at 6 k-points) to 19 s (bands at 50 k-points) on 4 vCPUs, summing to 55 s.", "r²SCAN+SOC single point with band energies (7 atoms, 75 k-points, with a search for the band edges over many further k-points): 8 s on 16 vCPUs (AMD EPYC).", "Together these used 35 vCPU-minutes."]}}